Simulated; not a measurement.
{"formula": "Cu2AlBS4", "space_group": "I-4", "property": "Raman spectrum", "method": {"name": "harmonic modes at Γ, from force constants, Born charges and Raman tensors by perturbation theory in r²SCAN, with Placzek's formula for a powder's areas at 532 nm and 300 K, off resonance", "program": "The DFT code, with our own scripts for the modes, their symmetries and their areas", "known_error": "In our tests on 40 insulators, half of 110 measured Raman lines were met within 1.4%, and nine in ten within 7%; the line of largest area was the one that is measured strongest in 8 of 10 crystals (whose spectra we took from memory), and no efficiency was set against a measured one."}, "notes": ["Strongest means of largest area. Widths aren't calculated, and a narrow line may stand taller.", "Only a few kinds of bond are examined in naming a mode's motion, so it may also stretch others.", "Copper's filled 3d levels lie too high in r²SCAN, which often makes the gap far too narrow, so the electrons' response may be several times too large.", "Stability away from Γ wasn't calculated.", "The remaining notes are on the crystal's structure and ground state.", "r²SCAN puts Cu's and Ag's filled d levels too high, so such a compound's gap is typically 0.6 to 1.1 eV too narrow, and can close."], "caution": "Some of these results are doubtful; see the notes after them.", "values": {"lines_allowed_by_symmetry": 15, "strongest_line_cm-1": 341, "strongest_line_percent_of_area": 32, "strongest_line_efficiency_1e-9_per_cm_per_sr": 460, "total_efficiency_1e-9_per_cm_per_sr": 1400, "lines": [{"frequency_cm-1": 91, "symmetry": "E", "area_percent_of_strongest": 12, "kinetic_energy_and_motion": "Cu 81%, S 16%"}, {"frequency_cm-1": 111, "symmetry": "B", "area_percent_of_strongest": 10, "kinetic_energy_and_motion": "Cu 92%"}, {"frequency_cm-1": 146, "symmetry": "B", "area_percent_of_strongest": 19, "kinetic_energy_and_motion": "Cu 50%, S 26%, Al 21%"}, {"frequency_cm-1": 166, "symmetry": "E", "area_percent_of_strongest": 20, "kinetic_energy_and_motion": "Cu 53%, S 28%, Al 17%"}, {"frequency_cm-1": 249, "symmetry": "E", "area_percent_of_strongest": 72, "kinetic_energy_and_motion": "S 67%; stretches Cu–S"}, {"frequency_cm-1": 302, "symmetry": "B", "area_percent_of_strongest": 23, "kinetic_energy_and_motion": "S 69%, Al 21%; stretches Cu–S"}, {"frequency_cm-1": 313, "symmetry": "E", "area_percent_of_strongest": 34, "kinetic_energy_and_motion": "S 81%; stretches Cu–S"}, {"frequency_cm-1": 323, "symmetry": "A", "area_percent_of_strongest": 2, "kinetic_energy_and_motion": "S 100%; bends BS₄ groups"}, {"frequency_cm-1": 333, "symmetry": "B", "area_percent_of_strongest": 5, "kinetic_energy_and_motion": "S 90%; bends BS₄ groups"}, {"frequency_cm-1": 341, "symmetry": "A", "area_percent_of_strongest": 100, "kinetic_energy_and_motion": "S 100%; turns BS₄ groups"}, {"frequency_cm-1": 411, "symmetry": "A", "area_percent_of_strongest": 3, "kinetic_energy_and_motion": "S 100%; stretches B–S symmetrically"}, {"frequency_cm-1": 449, "symmetry": "E", "area_percent_of_strongest": 2, "kinetic_energy_and_motion": "S 52%, Al 48%; stretches Al–S"}, {"frequency_cm-1": 467, "symmetry": "B", "area_percent_of_strongest": 2, "kinetic_energy_and_motion": "S 55%, Al 45%; stretches Al–S"}, {"frequency_cm-1": 602, "symmetry": "E", "area_percent_of_strongest": 4, "kinetic_energy_and_motion": "B 86%; stretches B–S antisymmetrically"}, {"frequency_cm-1": 604, "symmetry": "B", "area_percent_of_strongest": 5, "kinetic_energy_and_motion": "B 87%; stretches B–S antisymmetrically"}], "optical_modes_by_where_symmetry_allows_them": {"Raman": "3A", "Raman and infrared": "6B + 6E"}, "mean_electronic_permittivity": 6.79}, "structure": {"cell": {"a": 5.122, "c": 9.85}, "sites": [["Cu", "2a", 0, 0, 0], ["Cu", "2c", 0, 0.5, 0.25], ["Al", "2b", 0, 0, 0.5], ["B", "2d", 0, 0.5, 0.75], ["S", "8g", 0.2192, 0.2794, 0.6362]], "relaxed_in": "r²SCAN", "starting_structure": "a calculated one, made by putting other elements into a structure from the Materials Project or the Crystallography Open Database and relaxing it with the learned potential PET-OMat"}, "ground_state": {"method": "r²SCAN", "program": "dft", "energy_above_hull_meV_per_atom": 12, "magnetic_order": "none"}, "notes_on_the_results": {"notes": ["The line at 249 cm⁻¹ is 72% as strong as the strongest, so the calculation's error could make them change places.", "In the vibration at 341 cm⁻¹, with the largest move of an atom taken as 0.1 Å, the first-order changes of length include +0.03 Å for B–S (1.95 Å long), +0.07 Å for Al–S (2.26 Å long) and −0.06 to −0.05 Å for Cu–S (2.27 to 2.32 Å long).", "With a least direct gap of only 2.15 eV in r²SCAN, the Raman strengths are rough, and in our test a gap of 1.2 eV gave ZnO the wrong strongest line. They grow fast as a gap narrows, so any error in the gap shows in them, and a laser of 2.33 eV that is near the real gap, or above it, gives other strengths, by resonance.", "Polar modes are given at their transverse frequencies, with only the Raman area that is scattered within about 15 cm⁻¹ of those. Their longitudinal and oblique waves scatter at other frequencies, up to 631 cm⁻¹, and are left out of the lines, the total and the shares."]}, "run_times": {"this_property": ["r²SCAN DFPT Γ-point phonons, permittivity and Born charges with their ground state (8 atoms, 128 k-points, further k-points of its own for the field's response): 17 s on 16 vCPUs (AMD EPYC).", "r²SCAN DFPT Raman tensors and χ⁽²⁾ with their ground state (8 atoms, 5×5×5 k-mesh, further k-points of its own for the field's response): 91 s on 16 vCPUs (AMD EPYC).", "Together these used 29 vCPU-minutes."]}}